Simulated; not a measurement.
{"formula": "ZrZnSb2", "space_group": "P4/mmm", "property": "orbital make-up of the electronic states", "method": {"name": "r²SCAN, with Löwdin's projections of the states", "program": "our DFT code", "known_error": "In our tests on 61 crystals, our DFT code and VASP agreed within 0.05 eV on a centre and 1 point on a share nine times in ten, but another choice of orbitals often changes a share by 10 to 60% of itself, and typically moves a centre by 0.1 eV, or by 0.3 for an early metal's d and 0.7 for a metal's p."}, "notes": ["Our DFT code projects the states on free atoms' orbitals, made orthogonal by Löwdin's method, and our own script averages over energy, so counts and shares are approximate.", "A shell's centre is the mean energy of the middle 80% of its filled states, over all its element's atoms, and its marks are the means around their 10% and 90% points. Its count includes its share of the bonds, so a formally empty shell has one too.", "In our tests against measurement (in arXiv:1505.05245 and arXiv:2007.11150), r²SCAN put the d states of Zn and Cd 1.6 to 3.2 eV too high.", "Energies are from the Fermi level, and states are counted down to −17 eV. A shell may have gaps between its marks, so its centre is a mean and needn't be a level. Weight in a distant band can pull a mark far out, and the centre too.", "Densities of states are of both spins, and are converged to about 5%, except beside narrow peaks and in dips. Those at the Fermi level are averaged over about 0.1 eV, so beside a steep edge they take in its tail.", "The rest of the states lies in shells that aren't named, such as most elements' outer s, or in no orbital, as between the atoms. Most metals' empty p shells aren't projected on, so their neighbours' counts and shares take in part of that weight.", "These states are calculated without spin–orbit coupling, which would split Sb 5p."], "structure": {"cell": {"a": 3.804, "c": 6.048}, "sites": [["Zr", "1a", 0, 0, 0], ["Zn", "1b", 0, 0, 0.5], ["Sb", "2h", 0.5, 0.5, 0.2487]], "relaxed_in": "r²SCAN", "starting_structure": "a calculated one from the Alexandria database"}, "values": {"filled_shells": {"Zr 4d": {"electrons_per_atom": 3.4, "centre_eV": -2.15, "lower_mark_eV": -6.8, "upper_mark_eV": -0.4}, "Zn 3d": {"electrons_per_atom": 10.0, "centre_eV": -7.52, "lower_mark_eV": -7.6, "upper_mark_eV": -7.3}, "Sb 5s": {"electrons_per_atom": 1.7, "centre_eV": -9.65, "lower_mark_eV": -11.7, "upper_mark_eV": -4.2}, "Sb 5p": {"electrons_per_atom": 3.6, "centre_eV": -3.51, "lower_mark_eV": -7.3, "upper_mark_eV": -1.1}}, "states_at_the_fermi_level_per_eV_per_atom": 0.33, "mean_states_per_eV_per_atom_in_ranges_from_the_fermi_level": {"−1.5 to 0 eV": 0.47, "−0.3 to 0 eV": 0.34, "0 to 0.3 eV": 0.33, "0 to 1.5 eV": 0.48}, "shares_at_the_fermi_level_percent": {"Zr 4d": 42, "Sb 5p": 38, "Sb 5s": 6, "the rest": 15}, "states_at_the_fermi_level_per_eV_per_atom_of_its_element": {"Zr 4d": 0.55, "Zn 3d": 0.006, "Sb 5s": 0.037, "Sb 5p": 0.25}}, "ground_state": {"method": "r²SCAN", "program": "our DFT code", "energy_above_hull_meV_per_atom": 150, "magnetic_order": "none"}, "notes_on_the_results": {"notes": ["Within 1.5 eV of the Fermi level the density of states, per eV and atom and averaged over about 0.1 eV, is highest (0.63) at +1.30 eV. Within 1.5 eV of the Fermi level it is lowest (0.29) at −0.05 eV."]}, "run_times": {"this_property": ["Our DFT code, r²SCAN single point with density of states (4 atoms, 486 k-points, 3,179-point k-mesh for the density of states): 27 s on 4 vCPUs (Intel Xeon)."]}}